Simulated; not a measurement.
{"formula": "Au3Ge", "space_group": "I4/mmm", "property": "relaxed structure and formation energy", "method": {"name": "r²SCAN", "program": "dft", "known_error": "On alloys and other crystals with few anions or none in our tests, it missed measured formation enthalpies by 0.05 eV per atom and volumes by 1.5% on average. Its competing phases and elements may have used any of our builds. Put on one zero, their energies agreed within 0.13 meV per atom in nine of ten, but about one magnetic run in fifty ended in another state."}, "notes": ["The values with spin–orbit coupling rest on a further run, with no atom moved. All the others leave it out.", "The hull is built from a list of measured and predicted phases of these elements, in the same method. Most of those were relaxed by a learned potential and then loosely by DFT, which in a few left the potential's cell as it was.", "In our tests the cohesive energies of 22 transition metals missed by 0.4 eV per atom on average, and a compound carries its elements' errors in proportion.", "The states at the Fermi level are averaged over about 0.1 eV.", "A label such as Au1 counts that element's sites, in the structure's order.", "The formation energy is relative to fcc Au and diamond Ge."], "values": {"formation_energy_eV_per_atom": 0.137, "energy_above_hull_meV_per_atom": 137, "cohesive_energy_eV_per_atom": 3.4, "band_gap_eV": 0.0, "states_at_fermi_level_per_eV_per_atom": 0.25, "unenhanced_sommerfeld_coefficient_mJ_per_K2_per_mol_of_atoms": 0.58, "density_g_per_cm3": 15.55, "volume_Å3_per_atom": 17.71, "magnetic_order": "none", "formation_energy_with_spin_orbit_eV_per_atom": 0.14, "band_gap_with_spin_orbit_eV": 0.0, "states_at_fermi_level_with_spin_orbit_per_eV_per_atom": 0.25, "dimensions_of_bonding": 3, "is_polar": false, "nearest_neighbours_Å": {"Au–Au": 2.91, "Au–Ge": 2.91}, "neighbours": {"Au1": "8 Au at 2.91 Å and 4 Ge at 2.95 Å [cuboctahedron]", "Au2": "8 Au (4 at 2.91 and 4 at 2.95 Å) and 4 Ge at 2.91 Å [cuboctahedron]", "Ge": "12 Au (8 at 2.91 and 4 at 2.95 Å) [cuboctahedron]"}, "lowest_mixture_of_other_formulas": [{"formula": "Au", "share_of_atoms": 0.75}, {"formula": "Ge", "share_of_atoms": 0.25}], "energy_above_that_mixture_meV_per_atom": 137}, "structure": {"cell": {"a": 4.179, "c": 8.115}, "sites": [["Au", "2a", 0, 0, 0], ["Au", "4d", 0, 0.5, 0.25], ["Ge", "2b", 0, 0, 0.5]], "relaxed_in": "r²SCAN", "before_relaxation": {"source": "a calculated one from the Alexandria database", "space_group": "I4/mmm", "cell": {"a": 4.249, "c": 8.097}, "sites": [["Au", "2a", 0, 0, 0], ["Au", "4d", 0, 0.5, 0.25], ["Ge", "2b", 0, 0, 0.5]]}}, "notes_on_the_results": {"notes": ["DFT reaches this structure both by itself and after a learned potential has taken the relaxation's first steps. No distortion of lower symmetry was looked for, except any that an order of spins or orbitals brings, so the crystal may be unstable against one.", "Another structure of this formula, one built by analogy in space group Pmmn, lies 10 meV per atom below the crystal. That structure has a formation energy of 0.127 eV per atom and 17.8 Å³ per atom, and is listed with 8 atoms in its primitive cell. On its own mesh of k-points, that structure's gap is zero in r²SCAN.", "No lower state came from starting with parallel spins."]}, "run_times": {"relaxation_and_ground_state": ["The learned potential PET-MAD, first guess at the structure, which DFT may not use (4 atoms): 22 s on 4 vCPUs (Intel Xeon).", "r²SCAN single point, 8 runs (4 atoms): from 7 s (432 k-points, light settings) to 15 s (432 k-points, spin-polarised, light settings) on 4 vCPUs (Intel Xeon), summing to 84 s.", "r²SCAN relaxation, 4 runs (4 atoms): from 10 s (200 k-points, 4 steps) to 17 s (600 k-points, 7 steps) on 4 vCPUs (Intel Xeon), summing to 51 s.", "r²SCAN relaxation, 2 runs (4 atoms): 20 s (3,200 k-points, 6 steps) and 22 s (3,456 k-points, 8 steps) on 16 vCPUs (Intel Xeon).", "r²SCAN single point with band energies (4 atoms, 600 k-points, bands at 278 k-points): 24 s on 4 vCPUs (Intel Xeon).", "r²SCAN single point with density of states (4 atoms, 2,025 k-points): 30 s on 4 vCPUs (Intel Xeon).", "r²SCAN+SOC single point with density of states (4 atoms, 2,025 k-points): 24 s on 16 vCPUs (Intel Xeon).", "Together these used 32 vCPU-minutes."]}}